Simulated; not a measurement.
{"formula": "AgPS4", "space_group": "P-1", "property": "band gap under pressure", "method": {"name": "r²SCAN+rVV10, from cells of slightly less and more volume with the shape and atoms relaxed, at 0 K", "program": "dft", "known_error": "In our tests of r²SCAN on nine mostly stiff crystals without moments, the gap's dE/d ln V was on average 1.0 eV from the measured one and its dE/dP 7 meV per GPa, though a soft crystal's error per GPa can be many times that."}, "notes": ["The remaining notes are on the crystal's structure and ground state.", "r²SCAN+rVV10 puts Cu's and Ag's filled d levels too high, so such a compound's gap is typically 0.6 to 1.1 eV too narrow, and can close."], "caution": "Some of these results are doubtful; see the notes after them.", "structure": {"cell": {"a": 5.799, "b": 6.93, "c": 7.832, "alpha": 80.51, "beta": 91.74, "gamma": 81.06}, "sites": [["Ag", "1a", 0, 0, 0], ["Ag", "1h", 0.5, 0.5, 0.5], ["P", "2i", 0.212, 0.7378, 0.7413], ["S", "2i", 0.098, 0.257, 0.1438], ["S", "2i", 0.1843, 0.768, 0.4775], ["S", "2i", 0.332, 0.9678, 0.8293], ["S", "2i", 0.4333, 0.472, 0.8]], "relaxed_in": "r²SCAN+rVV10", "starting_structure": "a calculated one from the Alexandria database"}, "values": {"gap_slope_with_pressure_meV_per_GPa": null, "gap_slope_with_log_volume_eV": null, "least_direct_gap_slope_with_log_volume_eV": null, "hydrostatic_bulk_modulus_GPa": null}, "ground_state": {"method": "r²SCAN+rVV10", "program": "dft", "energy_above_hull_meV_per_atom": 89, "band_gap_eV": 0.55, "magnetic_order": "none"}, "notes_on_the_results": {"notes": ["Under pressure the structure rearranges, with atoms moving by up to 0.14 Å, so the numbers that follow may be far off, and don't count as results. With 2% less and more volume (steps of 0.02 in ln V), and the shape and atoms relaxed, the pressure changes by +0.16 and −0.13 GPa, which is a bulk modulus of 7.1 GPa. Each 1% of volume changes a by 0.23%, b by 0.24% and c by 0.71%, and the angles too. The r²SCAN+rVV10 gap changes by +63 meV when squeezed and by −27 meV when stretched. Those make no single slope. The squeezed side alone gives a dE/d ln V of −3.15 eV and the stretched side −1.35, and neither counts as a result. The least direct gap changes by +15 meV when squeezed and by +1 meV when stretched. Those make no single slope. The squeezed side alone gives a dE/d ln V of −0.75 eV and the stretched side 0.07, and neither counts as a result.", "Its elastic constants didn't settle whether the structure is mechanically stable, and these results are for it with its symmetry kept.", "The remaining notes are on the crystal's structure and ground state.", "The crystal's relaxation moved far from the starting structure."]}, "run_times": {"this_property": ["r²SCAN+rVV10 relaxation in a fixed cell, 11 runs (12 atoms, 144 k-points): from 12 s (1 step) to 70 s (5 steps) on 16 vCPUs, summing to 4.6 min.", "r²SCAN+rVV10 single point with band energies, 3 runs (12 atoms, 80 k-points): from 8 s (bands at 38 k-points) to 9 s (bands at 84 k-points) on 16 vCPUs (AMD EPYC), summing to 26 s.", "Together these used 81 vCPU-minutes."]}}